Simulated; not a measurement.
{"formula": "Tl2GeSe2S", "space_group": "C2/m", "property": "Bader charges", "method": {"name": "r²SCAN+rVV10, with Bader's analysis of the density", "program": "our DFT code", "known_error": "In our tests on over 100 crystals, our DFT code's and VASP's mean charges of an element differed by 0.01 e in the median, and by about 0.3 e at most, in perchlorates, where our DFT code's match a calculation with all the electrons."}, "notes": ["A Bader charge is not an oxidation state: in a salt it's usually smaller, and in an alloy it also counts how the atoms share the space.", "Our own script averages the atoms' charges, and gives any maximum of the density on a bond between two like atoms of a non-metal or metalloid to those atoms.", "The values leave out spin–orbit coupling.", "The remaining notes are on the crystal's structure and ground state.", "The gap in r²SCAN+rVV10 is typically 20 to 30% too narrow, by our tests."], "values": {"mean_charges_e": {"Tl": 0.58, "Ge": 1.18, "Se": -0.75, "S": -0.85}, "mean_basin_volumes_Å3": {"Tl": 30.6, "Ge": 13.9, "Se": 33.2, "S": 27.9}}, "structure": {"cell": {"a": 12.69, "b": 6.692, "c": 9.441, "beta": 122.26}, "sites": [["Tl", "4i", 0.11, 0, 0.3883], ["Tl", "4i", 0.2902, 0, 0.1637], ["Ge", "4i", 0.3886, 0, 0.8196], ["Se", "4i", 0.1855, 0, 0.7598], ["Se", "4i", 0.4092, 0, 0.5907], ["S", "4g", 0, 0.2483, 0]], "relaxed_in": "r²SCAN+rVV10", "starting_structure": "a calculated one from the Open Quantum Materials Database"}, "ground_state": {"method": "r²SCAN+rVV10", "program": "our DFT code", "energy_above_hull_meV_per_atom": 0, "magnetic_order": "none"}, "run_times": {"this_property": ["Our DFT code, r²SCAN+rVV10 single point with Bader charges (12 atoms, 120 k-points): 9 s on 16 vCPUs (AMD EPYC)."]}}